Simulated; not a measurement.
{"material": "Hf0.5Zr0.5O2 with Al on 6.25% of the cation sites and compensating vacancies on 1.56% of the O sites, as a (111) film at +1% biaxial strain", "series": ["Hf0.5Zr0.5O2 with 2 Al on cation sites and 1 anion vacancy, in a cell of 32 formula units, as a (111) film: the strain changes", "Fluorite oxides with 2 Al on cation sites and 1 anion vacancy, in a cell of 32 formula units, as a (111) film at +1% strain: the host changes", "Hf0.5Zr0.5O2 with 2 X on cation sites and 1 anion vacancy, in a cell of 32 formula units, as a (111) film at +1% strain: the element X changes"], "method": "Plane-wave PAW DFT in our DFT code, with static nuclei, in a neutral periodic cell of 32 formula units, Hf15Zr15Al2O63. Structures were searched with the learned potential PET-MAD, which also proposed the steps, and relaxed on r²SCAN+rVV10's forces at the k-point (¼, ¼, ¼). Values in r²SCAN, PBEsol and LDA are each relaxed again in that functional, on its own lattice, and HSE06's are single points on the r²SCAN+rVV10 structures. Energies, gaps and charges are taken on four k-points that include Γ, after a search for lower electronic states, which also tries spin in the main method, and in the others if the gap is narrow. A gap is between the last filled and the first empty level there, a defect's included. The smooth cutoff is centred at 570 eV, or 510 eV in HSE06. The film is a bulk cell with no surfaces, whose plane is held at this strain from the same composition's stress-free polar phase (positive is tensile). It can stretch and shear out of that plane. The polar phase's long axis is a, its polar and spacer layers alternate along b, and its polar axis is c. Space groups are those of the pure oxides. The starting state was tested for a plateau by relaxing its atoms further, towards 0.001 eV/Å, and then its cell if they moved, and any fall of over 0.5 meV per formula unit was kept. The reversed states and any minimum on a route weren't tested so. The cations are in one fixed quasi-random arrangement. Coordinations are Hoppe's effective ones, with their weighted bond lengths. The dopants' and vacancies' sites aren't searched again in the reversed state, so it can differ in energy. Uniform reversal is a climbing elastic band on which the rows of anions along c are held in step, as is the ions' net shift along a and b. The atoms are otherwise free. A barrier is its top over the starting state. That top wasn't tested for a second unstable direction, so a lower way may lie beside it. The polarisation is half the charge that a reversal moves along c, by Berry phases. Those phases, and the images' and the reversed state's energies, are at (¼, ¼, ¼). The steepest slope is the field along c at which the band's own path would run downhill throughout. Nothing is relaxed in a field, so it only estimates the intrinsic coercive field. Real films switch by nuclei and moving walls, at lower fields. The free path holds no atoms, and its barrier depends on the cell's size. It was searched with PET-MAD, on which its way between the saddles rests. The other methods have only the saddle that is highest in the main one.", "known_errors": ["The checks against measurements give mean differences, for r²SCAN+rVV10 unless another method is named. Our marks were set beforehand. A value's is in brackets, and changes between compositions or stresses have to be within 50% of their size, with 80% going the right way.", "The polarisation by the tetragonal route, against spontaneous ones inferred from Y-doped HfO2 films: 12% off on 3 values (mark 20%). This met our marks.", "That polarisation, against √3 times the remanent one of (111) HfO2 films with Ce, Y or Zr: 2.1 times as large on 5 values (mark 20%); the changes are 46% off; 2 of 2 go the right way. This missed our marks. A remanent value counts only the part of a film that is polar and switches.", "The steepest slope of a uniform reversal's energy against its polarisation, on the route where it's least, against the coercive fields along c of (111) HfO2 films with Ce, Y or Zr: 7.7 times as large on 5 values (mark 50%). This missed our marks. Films switch by nuclei and moving walls.", "Barriers have no measured values. Other dopants weren't checked, nor the effects of vacancies or strain.", "VASP's r²SCAN+rVV10 differs by 4% on 22 barriers (of 74 meV per formula unit on average).", "In undoped crystals, on 24 barriers (of 106 meV per formula unit on average), the differences from the RPA are 5% for r²SCAN+rVV10, 7% for r²SCAN, 5% for PBEsol, 9% for LDA and 12% for HSE06.", "The free path is searched twice, the second time harder, and the lower sound one is kept. ", "Our DFT code warns that the Berry phases' mesh is coarse, but 2×2×4 k-points changed 15 polarisations by 0.3% at most.", "Another quasi-random arrangement of the dopants changed 48 uniform barriers by 11% on average, and 37 meV per formula unit at most."], "doubts": ["Some of these results are doubtful; see the notes after them."], "starting_state": {"r²SCAN+rVV10": {"a_b_c_A": [5.269, 5.033, 5.06], "angles_deg": [90.9, 90.7, 90.7], "volume_per_cation_site_A3": 33.53, "by_element": {"Al": {"coordination": 5.1, "bond_A": 1.913, "bader_charge_e": 2.59}, "Hf": {"coordination": 6.5, "bond_A": 2.128, "bader_charge_e": 2.73}, "Zr": {"coordination": 6.5, "bond_A": 2.138, "bader_charge_e": 2.69}, "O": {"coordination": 3.3, "bond_A": 2.117, "bader_charge_e": -1.37}}, "mean_anion_shifts_from_fluorite_A": {"tetragonal_along_a": 0.361, "polar_along_c": 0.23, "antipolar_along_c": 0.249}, "mean_stress_in_the_plane_GPa": 2.7}, "gap_eV": {"r²SCAN+rVV10": 3.98, "HSE06": 5.1}}, "uniform_reversal": {"by the tetragonal structure": {"motion": "The threefold oxygens go back through their fluorite sites, and the same layers end polar.", "barrier_meV_per_formula_unit": {"r²SCAN+rVV10": 47.6, "r²SCAN": 43.9, "PBEsol": 45.8, "LDA": 48.3, "HSE06": 43.8}, "polarisation_uC_per_cm2": {"r²SCAN+rVV10": 40.8, "r²SCAN": 38.1, "PBEsol": 42.5, "LDA": 45.2}, "steepest_slope_as_a_field_there_and_back_MV_per_cm": {"r²SCAN+rVV10": [9.1, 4.5], "r²SCAN": [8.3, 4.0], "PBEsol": [9.0, 5.1], "LDA": [9.2, 5.9]}, "reversed_state's_energy_meV_per_formula_unit": {"r²SCAN+rVV10": 38.6, "r²SCAN": 36.0, "PBEsol": 35.0, "LDA": 38.9}, "r²SCAN+rVV10": {"tetragonal_minimum": "a distorted one, in which only 50% of the Hf and Zr that could have eight bonds keep them", "polarisation_normal_to_the_film_uC_per_cm2": 23.5, "anions'_mean_travel_against_the_cations_A": 0.446, "effective_charge_of_an_anion_over_that_travel_e": -1.95, "images": {"charge_switched_uC_per_cm2": [0.0, 6.0, 12.5, 18.7, 24.3, 35.0, 42.5, 46.4, 53.0, 60.4, 66.6, 74.9, 81.7], "energy_meV_per_formula_unit": [0.0, 5.9, 17.9, 26.5, 28.8, 22.8, 17.8, 22.7, 34.2, 44.6, 47.7, 42.6, 38.6], "largest_force_left_eV_per_A": 0.04}}, "top": {"r²SCAN+rVV10": {"a_b_c_A": [5.268, 5.058, 5.065], "angles_deg": [90.6, 90.7, 90.4], "volume_per_cation_site_A3": 33.74, "by_element": {"Al": {"coordination": 4.5, "bond_A": 1.89, "bader_charge_e": 2.59}, "Hf": {"coordination": 6.1, "bond_A": 2.115, "bader_charge_e": 2.73}, "Zr": {"coordination": 6.1, "bond_A": 2.123, "bader_charge_e": 2.69}, "O": {"coordination": 3.0, "bond_A": 2.103, "bader_charge_e": -1.37}}, "mean_anion_shifts_from_fluorite_A": {"tetragonal_along_a": 0.346, "polar_along_c": -0.13, "antipolar_along_c": -0.144}, "mean_stress_in_the_plane_GPa": 2.5}, "gap_eV": {"r²SCAN+rVV10": 4.05, "HSE06": 5.18}}}, "with the layers changing roles": {"motion": "The spacer layers turn polar as the polar ones turn into spacers. Halfway is the Pbcn structure, or the tetragonal one where the antipolar shift vanishes.", "barrier_meV_per_formula_unit": {"r²SCAN+rVV10": 60.9, "r²SCAN": 43.4, "PBEsol": 61.2, "HSE06": 36.9}, "HSE06_along_the_band": {"about": "The r²SCAN+rVV10 top is image 7, where the start is 0. HSE06 was run on each inner image whose r²SCAN+rVV10 energy over the start is positive and exceeds 80% of HSE06's at that top, and its highest counts as its top. Its own path wasn't relaxed.", "energy_by_image_meV_per_formula_unit": {"3": 25.3, "4": 32.1, "5": 34.9, "6": 34.1, "7": 33.9, "8": 35.4, "9": 36.9, "10": 30.3, "11": 23.6}}, "another_way": "In r²SCAN+rVV10 this band keeps an antipolar shift halfway, as the Pbcn structure does. A second band to the same state, begun by the tetragonal structure, has a barrier of 42.0 meV per formula unit. So this route's other values aren't for the lowest way to that state. It's also under the other routes' barriers to reversal.", "polarisation_uC_per_cm2": {"r²SCAN+rVV10": 40.7, "r²SCAN": 37.9, "PBEsol": 42.2, "LDA": 45.1}, "steepest_slope_as_a_field_there_and_back_MV_per_cm": {"r²SCAN+rVV10": [11.2, 7.9], "r²SCAN": [9.4, 5.7], "PBEsol": [11.3, 8.1]}, "reversed_state's_energy_meV_per_formula_unit": {"r²SCAN+rVV10": 25.3, "r²SCAN": 23.4, "PBEsol": 25.1, "LDA": 28.2}, "no_field": "In LDA the band takes another way, or is too irregular for one.", "antipolar_shift_near_halfway_A": {"r²SCAN+rVV10": 0.26, "r²SCAN": 0.28, "PBEsol": 0.26, "LDA": 0.06}, "r²SCAN+rVV10": {"polarisation_normal_to_the_film_uC_per_cm2": 23.4, "anions'_mean_travel_against_the_cations_A": 0.443, "effective_charge_of_an_anion_over_that_travel_e": -1.95, "images": {"charge_switched_uC_per_cm2": [0.0, 7.1, 15.0, 22.4, 28.9, 35.8, 44.9, 45.1, 46.6, 57.0, 66.1, 74.1, 81.4], "energy_meV_per_formula_unit": [0.0, 6.2, 22.0, 38.9, 50.8, 58.1, 61.0, 61.1, 60.9, 55.8, 42.7, 30.4, 25.3], "largest_force_left_eV_per_A": 0.08}}, "top": {"r²SCAN+rVV10": {"a_b_c_A": [5.435, 4.998, 5.133], "angles_deg": [90.4, 88.1, 89.1], "volume_per_cation_site_A3": 34.84, "by_element": {"Al": {"coordination": 5.0, "bond_A": 1.897, "bader_charge_e": 2.59}, "Hf": {"coordination": 5.8, "bond_A": 2.093, "bader_charge_e": 2.73}, "Zr": {"coordination": 5.8, "bond_A": 2.106, "bader_charge_e": 2.69}, "O": {"coordination": 2.9, "bond_A": 2.084, "bader_charge_e": -1.37}}, "mean_anion_shifts_from_fluorite_A": {"tetragonal_along_a": 0.441, "polar_along_c": -0.016, "antipolar_along_c": 0.264}, "mean_stress_in_the_plane_GPa": 2.2}, "gap_eV": {"r²SCAN+rVV10": 4.02, "HSE06": 5.15}}}, "across the cation planes": {"motion": "The threefold oxygens go on through a plane of cations, by the Pbcm structure. That moves charge the opposite way to the other two routes.", "barrier_meV_per_formula_unit": {"r²SCAN+rVV10": 153.9, "r²SCAN": 166.3, "PBEsol": 151.2, "LDA": 148.3, "HSE06": 180.7}, "polarisation_uC_per_cm2": {"r²SCAN+rVV10": 74.5, "r²SCAN": 76.3, "PBEsol": 73.1, "LDA": 72.4}, "steepest_slope_as_a_field_there_and_back_MV_per_cm": {"r²SCAN+rVV10": [16.9, 15.5], "r²SCAN": [17.3, 16.3], "PBEsol": [16.6, 16.3], "LDA": [17.5, 17.8]}, "reversed_state's_energy_meV_per_formula_unit": {"r²SCAN+rVV10": 14.4, "r²SCAN": 13.4, "PBEsol": 13.7, "LDA": 14.6}, "r²SCAN+rVV10": {"polarisation_normal_to_the_film_uC_per_cm2": 42.9, "anions'_mean_travel_against_the_cations_A": 0.784, "effective_charge_of_an_anion_over_that_travel_e": -2.02, "images": {"charge_switched_uC_per_cm2": [0.0, 7.9, 19.7, 34.7, 54.5, 77.1, 98.5, 115.1, 129.0, 140.6, 149.0], "energy_meV_per_formula_unit": [0.0, 8.7, 44.2, 89.2, 132.5, 153.6, 138.3, 100.1, 56.2, 24.0, 14.4], "largest_force_left_eV_per_A": 0.06}}, "top": {"r²SCAN+rVV10": {"a_b_c_A": [5.268, 4.977, 5.039], "angles_deg": [91.8, 91.0, 91.3], "volume_per_cation_site_A3": 33.0, "by_element": {"Al": {"coordination": 4.6, "bond_A": 1.898, "bader_charge_e": 2.59}, "Hf": {"coordination": 6.3, "bond_A": 2.126, "bader_charge_e": 2.72}, "Zr": {"coordination": 6.1, "bond_A": 2.133, "bader_charge_e": 2.67}, "O": {"coordination": 3.1, "bond_A": 2.101, "bader_charge_e": -1.36}}, "mean_anion_shifts_from_fluorite_A": {"tetragonal_along_a": 0.359, "polar_along_c": 0.634, "antipolar_along_c": 0.633}, "mean_stress_in_the_plane_GPa": 4.8}, "gap_eV": {"r²SCAN+rVV10": 3.78, "HSE06": 4.92}}}}, "easiest_uniform_route": {"r²SCAN+rVV10": "with the layers changing roles", "note": "r²SCAN+rVV10 counts the second band with the layers changing roles. The other methods have only the first bands."}, "lowest_free_path_found": {"search": "PET-MAD relaxed 14 paths, towards 3 reversed states. The one that was kept, by its r²SCAN+rVV10 top, began as the route with the layers changing roles, taken as a moving front. It has 1 high summit in PET-MAD, of which r²SCAN+rVV10 refined 1. No path began from the second, lower band with the layers changing roles, which might have led to a lower one.", "barrier_meV_per_formula_unit": null}, "changes": {"from": "Hf0.5Zr0.5O2 with Al on 6.25% of the cation sites and compensating vacancies on 1.56% of the O sites, as a (111) film at 0% biaxial strain", "the barrier to uniform reversal by the tetragonal structure, in meV per formula unit": {"r²SCAN+rVV10": -1.6, "r²SCAN": -3.1, "PBEsol": -2.1, "LDA": -1.9, "HSE06": 0.4, "methods_agree_on_the_sign": "too close to tell"}, "the barrier to uniform reversal with the layers changing roles, in meV per formula unit": {"r²SCAN+rVV10": 4.3, "r²SCAN": 1.8, "HSE06": 1.6, "methods_agree_on_the_sign": "too close to tell among these, but there is no value in PBEsol and LDA", "note": "The other case's record lists a doubt on this."}, "the barrier to uniform reversal across the cation planes, in meV per formula unit": {"r²SCAN+rVV10": 9.1, "r²SCAN": 8.7, "PBEsol": 8.0, "LDA": 8.7, "HSE06": 8.3, "methods_agree_on_the_sign": "yes"}, "the polarisation that reverses by the tetragonal structure, in μC/cm²": {"r²SCAN+rVV10": -2.0, "r²SCAN": -2.2, "PBEsol": -1.8, "LDA": -1.8, "methods_agree_on_the_sign": "yes"}, "the polarisation that reverses across the cation planes, in μC/cm²": {"r²SCAN+rVV10": 1.7, "r²SCAN": 2.0, "PBEsol": 1.6, "LDA": 1.3, "methods_agree_on_the_sign": "yes"}}, "r²SCAN+rVV10_structure_at_the_top_by_the_tetragonal_structure": {"cell_A": [[10.536, -0.023, -0.074], [-0.049, 10.115, -0.074], [-0.049, -0.023, 10.13]], "fractional_positions": {"Al": "0.9951 0.9920 0.0209; 0.2715 0.4957 0.2775", "Hf": "0.0020 0.0032 0.5264; 0.0158 0.2358 0.7793; 0.9868 0.4994 0.5174; 0.0031 0.7519 0.2682; 0.2339 0.2642 0.5087; 0.2344 0.7376 0.5239; 0.5135 0.2478 0.2782; 0.5135 0.2461 0.7793; 0.4883 0.5047 0.0297; 0.4834 0.5037 0.5258; 0.5131 0.7506 0.2737; 0.7663 0.0022 0.7743; 0.7418 0.2344 0.0211; 0.7384 0.2373 0.5208; 0.7395 0.7418 0.0228", "Zr": "0.0055 0.2432 0.2607; 0.9907 0.5017 0.0181; 0.9905 0.7439 0.7675; 0.2613 0.0065 0.2801; 0.2661 0.0150 0.7624; 0.2452 0.2476 0.0335; 0.2571 0.5011 0.7748; 0.2442 0.7301 0.0519; 0.4870 0.0043 0.0266; 0.4923 0.0019 0.5278; 0.5051 0.7456 0.7768; 0.7652 0.9980 0.2682; 0.7582 0.4981 0.2672; 0.7558 0.4966 0.7665; 0.7353 0.7391 0.5243", "O": "0.1568 0.1281 0.1633; 0.1006 0.1298 0.4039; 0.1512 0.1300 0.6486; 0.1052 0.0894 0.9057; 0.0781 0.3507 0.1050; 0.1653 0.3828 0.3656; 0.0804 0.3598 0.6194; 0.1687 0.3510 0.8701; 0.1549 0.6102 0.1807; 0.0767 0.6501 0.4252; 0.1388 0.6201 0.6622; 0.1012 0.6473 0.9146; 0.0882 0.8622 0.1059; 0.1636 0.8695 0.3807; 0.0971 0.8757 0.6545; 0.4003 0.1358 0.1530; 0.3539 0.1334 0.4091; 0.4010 0.1267 0.6602; 0.3590 0.1361 0.9034; 0.3288 0.4023 0.1320; 0.4120 0.3843 0.3764; 0.3333 0.3920 0.6261; 0.4197 0.3897 0.8765; 0.3994 0.6387 0.1519; 0.3339 0.6176 0.4001; 0.3887 0.6354 0.6492; 0.3486 0.6288 0.9062; 0.3376 0.8920 0.1294; 0.4182 0.8872 0.3747; 0.3354 0.8907 0.6194; 0.3958 0.8848 0.8768; 0.6489 0.1118 0.1465; 0.6033 0.1132 0.3975; 0.6508 0.1080 0.6470; 0.6069 0.1079 0.8963; 0.5828 0.3538 0.1186; 0.6689 0.3532 0.3675; 0.5785 0.3500 0.6175; 0.6728 0.3493 0.8674; 0.6450 0.6122 0.1424; 0.5926 0.6128 0.3949; 0.6368 0.6082 0.6435; 0.5982 0.6110 0.8948; 0.5870 0.8562 0.1188; 0.6694 0.8564 0.3713; 0.5841 0.8522 0.6229; 0.6683 0.8554 0.8692; 0.9073 0.1130 0.1287; 0.8529 0.1430 0.3844; 0.9007 0.1319 0.6395; 0.8551 0.1492 0.8814; 0.8356 0.3823 0.1134; 0.9206 0.4001 0.3567; 0.8266 0.3939 0.6051; 0.9268 0.4028 0.8522; 0.8979 0.6266 0.1431; 0.8414 0.6388 0.3874; 0.8866 0.6298 0.6416; 0.8480 0.6356 0.8911; 0.8413 0.8723 0.1301; 0.9220 0.9004 0.3726; 0.8442 0.8820 0.6269; 0.9256 0.8999 0.8797"}}, "notes_on_the_results": {"doubts": ["In LDA the band with the layers changing roles settled on another way than in r²SCAN+rVV10, so its top (44.0 meV per formula unit) isn't counted as this route's barrier.", "In r²SCAN+rVV10 the band with the layers changing roles turns sharply at its highest image, which thus wasn't climbing when the band ended. So that barrier is only that image's height, and may be no saddle's.", "In r²SCAN no saddle was found near the free path's top, so it has no value there.", "The structure found as the free path's top lies no higher than an end of its path in r²SCAN+rVV10 (21.0 meV per formula unit), PBEsol (21.8 meV per formula unit) and LDA (18.2 meV per formula unit), so no barrier is given.", "The free path's top lies at 1.36 eV a cell in PET-MAD and 0.67 in r²SCAN+rVV10, where an atom has moved 0.53 Å from the path. So the search is a poor guide here, and it wasn't tested that this saddle still joins the two states."]}, "run_times": ["tighter r²SCAN+rVV10 relaxations of the phases in our DFT code, 7 runs (95 atoms): 45 to 172 s each on 8 vCPUs (AMD EPYC, Intel Xeon).", "one route's r²SCAN+rVV10 relaxations and elastic bands in our DFT code, with starts and steps from PET-MAD, 5 runs (95 atoms): 455 to 1,169 s each on 8 vCPUs (AMD EPYC).", "a search for paths with PET-MAD, and its r²SCAN+rVV10 saddles in our DFT code, 2 runs (95 atoms): 932 to 2,162 s each on 16 vCPUs (Intel Xeon).", "r²SCAN+rVV10 single points in our DFT code, with a search for lower electronic states and Bader charges (95 atoms): 1,460 s on 8 vCPUs (AMD EPYC).", "the phases, bands and saddle relaxed again in r²SCAN, in our DFT code, with steps from PET-MAD, 2 runs (95 atoms): 133 to 3,371 s each on 8 vCPUs (Intel Xeon).", "tighter r²SCAN relaxations of the phases in our DFT code, 2 runs (95 atoms): 69 to 495 s each on 8 vCPUs (AMD EPYC 9755, Intel Xeon).", "r²SCAN single points in our DFT code, with a search for lower electronic states (95 atoms): 2,037 s on 8 vCPUs (Intel Xeon).", "the phases, bands and saddle relaxed again in PBEsol, in our DFT code, with steps from PET-MAD, 2 runs (95 atoms): 65 to 1,452 s each on 8 vCPUs (AMD EPYC).", "tighter PBEsol relaxations of the phases in our DFT code, 2 runs (95 atoms): 39 to 303 s each on 8 vCPUs (AMD EPYC).", "PBEsol single points in our DFT code, with a search for lower electronic states (95 atoms): 245 s on 8 vCPUs (AMD EPYC 9755).", "the phases, bands and saddle relaxed again in LDA, in our DFT code, with steps from PET-MAD, 2 runs (95 atoms): 58 to 4,685 s each on 8 vCPUs (AMD EPYC, Intel Xeon).", "tighter LDA relaxations of the phases in our DFT code, 2 runs (95 atoms): 56 to 122 s each on 8 vCPUs (AMD EPYC, AMD EPYC 9755).", "LDA single points in our DFT code, with a search for lower electronic states (95 atoms): 218 s on 8 vCPUs (AMD EPYC 9755).", "HSE06 single points in our DFT code, with a search for lower electronic states (95 atoms): 2,799 s on 16 vCPUs (AMD EPYC).", "HSE06 single points in our DFT code, with a search for lower electronic states, 2 runs (95 atoms): 74 s each on one H100.", "r²SCAN+rVV10 single points in our DFT code, with a search for lower electronic states and Berry phases (95 atoms): 4,487 s on 8 vCPUs (Intel Xeon).", "r²SCAN single points in our DFT code, with a search for lower electronic states and Berry phases (95 atoms): 2,901 s on 8 vCPUs (AMD EPYC).", "PBEsol single points in our DFT code, with a search for lower electronic states and Berry phases (95 atoms): 379 s on 8 vCPUs (AMD EPYC).", "LDA single points in our DFT code, with a search for lower electronic states and Berry phases (95 atoms): 549 s on 8 vCPUs (AMD EPYC).", "r²SCAN+rVV10 single points in our DFT code, with a search for lower electronic states (95 atoms): 136 s on 8 vCPUs (AMD EPYC)."]}